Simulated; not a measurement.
{"formula": "Pd3Cu", "space_group": "Imm2", "property": "Bader charges", "method": {"name": "r²SCAN, with Bader's analysis of the density", "program": "our DFT code", "known_error": "In our tests on over 100 crystals, our DFT code's and VASP's mean charges of an element differed by 0.01 e in the median, and by about 0.3 e at most, in perchlorates, where our DFT code's match a calculation with all the electrons."}, "notes": ["A Bader charge is not an oxidation state: in a salt it's usually smaller, and in an alloy it also counts how the atoms share the space.", "Our own script averages the atoms' charges, and gives any maximum of the density on a bond between two like atoms of a non-metal or metalloid to those atoms.", "Electrons between the atoms, as in an electride, count as an atom's unless the density has a maximum there."], "caution": "The crystal's structure or ground state is in some doubt; see the notes after the results.", "values": {"mean_charges_e": {"Pd": -0.09, "Cu": 0.28}, "mean_basin_volumes_Å3": {"Pd": 15.1, "Cu": 11.4}}, "structure": {"cell": {"a": 2.73, "b": 8.89, "c": 4.687}, "sites": [["Pd", "2a", 0, 0, 0], ["Pd", "4d", 0, 0.2451, 0.3405], ["Cu", "2b", 0, 0.5, 0.0071]], "relaxed_in": "r²SCAN", "starting_structure": "a calculated one from the Alexandria database"}, "ground_state": {"method": "r²SCAN", "program": "our DFT code", "energy_above_hull_meV_per_atom": 33, "magnetic_order": "ferromagnetic", "kind_of_order_is_decided_in_this_method": false}, "notes_on_the_results": {"notes": ["The remaining notes are on the crystal's structure and ground state.", "Another structure of this formula, one built by analogy with a form of Pd₃Au, in space group Pm-3m, lies 33 meV per atom below the crystal.", "The magnetic order is undecided, since the lowest states are too close to rank with confidence. DFT often gives a metal weak moments that the real one lacks, so this one's may not be real."]}, "run_times": {"this_property": ["Our DFT code, r²SCAN single point with Bader charges (4 atoms, 3,840 k-points, spin-polarised): 29 s on 16 vCPUs (AMD EPYC)."]}}